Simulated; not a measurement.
{"series": "AlH2(CH3O)* → AlH2* + CH3O*, on the clean faces of conductors", "what_changes": "the face", "about": "These values are gathered from the members' own records, and the series may have further members that aren't given here. A pair of members is compared in the methods that have both. The methods disagree on it if two put it in opposite orders, each by more than any stated margin, and it's otherwise too close to tell if one is within that margin. Signs are counted likewise. A percentage is null where the mean size is within the margin. Agreement between methods doesn't show that they're right.", "quantities": [{"quantity": "the reaction's energy, in eV", "methods_and_checks": ["Plane-wave PAW DFT. rev-vdW-DF2 made the structures and vibrations, from starts that learned potentials proposed, and r²SCAN+rVV10, optB88-vdW and RPBE are single points on those structures. optB88-vdW is close kin to rev-vdW-DF2, so their agreement shows little, and RPBE has no dispersion, so it binds large fragments too weakly. A star marks what is adsorbed. Each fragment is alone in its cell on a clean face, where a film that grows is crowded and rough. Energies are electronic, with no zero-point energy unless they say so. Against 9 binding energies of H, O and small molecules on Ru, Rh and Ir, derived from measurements, the mean absolute error was 0.33 eV (29% of the mean size) in rev-vdW-DF2, 0.49 (43%) in r²SCAN+rVV10, 0.33 (29%) in optB88-vdW and 0.29 (25%) in RPBE. In rev-vdW-DF2, all of them were too strong. RPBE's error is mostly that of NH₃ and two alkanes, which it binds too weakly or not at all. In rev-vdW-DF2, 7 differences between them of over 0.2 eV (0.61 on average) were 25% off, and 100% had the right sign. So rev-vdW-DF2 missed our pass mark (0.2 eV and 25%, with differences under 50% off and 85% right in sign). Trends between faces are barely tested. No measured case had a halogen, a precursor or a large ligand, or was on Mo or a compound. In all 26 whole reactions that were checked against tabulated enthalpies (of metal halides, carbonyls and RuO₄), all four methods put the way from the gaseous precursor to the film too far uphill, by a mean 1.6 to 1.9 eV a molecule (47% to 57% of the mean size). Their spread doesn't show this error, and how it's shared among the steps is unknown."], "members": [{"member": "Al₃Ta(110)", "rev-vdW-DF2": 0.66, "r²SCAN+rVV10": 0.72, "optB88-vdW": 0.68, "RPBE": 0.66}, {"member": "D0₂₃-ZrAl₃(110)", "rev-vdW-DF2": 0.25, "r²SCAN+rVV10": 0.26, "optB88-vdW": 0.29, "RPBE": 0.24}], "agreement": {"margin": 0.05, "all methods but RPBE": {"on_each_member's_sign": {"agree": 2, "disagree": 0}, "on_each_pair's_order": {"agree": 1, "disagree": 0}}, "all methods": {"on_each_member's_sign": {"agree": 2, "disagree": 0}, "on_each_pair's_order": {"agree": 1, "disagree": 0}}, "r²SCAN+rVV10 against rev-vdW-DF2": {"on_each_member's_sign": {"agree": 2, "disagree": 0}, "on_each_pair's_order": {"agree": 1, "disagree": 0}, "mean_difference": 0.035, "mean_absolute_difference_as_percent_of_the_mean_size": 7.7, "mean_absolute_difference_in_changes_between_members_as_percent_of_their_mean_size": 12.2}, "optB88-vdW against rev-vdW-DF2": {"on_each_member's_sign": {"agree": 2, "disagree": 0}, "on_each_pair's_order": {"agree": 1, "disagree": 0}, "mean_difference": 0.03, "mean_absolute_difference_as_percent_of_the_mean_size": 6.6, "mean_absolute_difference_in_changes_between_members_as_percent_of_their_mean_size": 4.9}, "RPBE against rev-vdW-DF2": {"on_each_member's_sign": {"agree": 2, "disagree": 0}, "on_each_pair's_order": {"agree": 1, "disagree": 0}, "mean_difference": -0.005, "mean_absolute_difference_as_percent_of_the_mean_size": 1.1, "mean_absolute_difference_in_changes_between_members_as_percent_of_their_mean_size": 2.4}}}, {"quantity": "the barrier, as the rise from the reactants to the highest of them, the top and the products, in eV", "methods_and_checks": ["Plane-wave PAW DFT. rev-vdW-DF2 made the structures and vibrations, from starts that learned potentials proposed, and r²SCAN+rVV10, optB88-vdW and RPBE are single points on those structures. optB88-vdW is close kin to rev-vdW-DF2, so their agreement shows little, and RPBE has no dispersion, so it binds large fragments too weakly. A star marks what is adsorbed. Each fragment is alone in its cell on a clean face, where a film that grows is crowded and rough. Energies are electronic, with no zero-point energy unless they say so. Against 15 barriers of small molecules on Ru, Rh, Ir and NiAl, derived from measurements (three are those of functionals that match molecular beams, one of them RPBE), the mean absolute error was 0.41 eV (46% of the mean size) in rev-vdW-DF2, 0.50 (55%) in r²SCAN+rVV10, 0.35 (39%) in optB88-vdW and 0.16 (18%) in RPBE. On average rev-vdW-DF2 put the 7 from the gas 0.56 eV (77%) too low, the 5 splittings on the surface 0.29 eV (31%) too low and the 3 recombinations 0.28 eV (22%) too high. In rev-vdW-DF2, 29 differences between them of over 0.2 eV (0.87 on average) were 58% off, and 86% had the right sign. So rev-vdW-DF2 missed our pass mark (0.2 eV and 25%, with differences under 50% off and 85% right in sign). RPBE met it. Trends between faces are barely tested. No measured case had a halogen, a precursor or a large ligand, or was on Mo or a silicide. In all 26 whole reactions that were checked against tabulated enthalpies (of metal halides, carbonyls and RuO₄), all four methods put the way from the gaseous precursor to the film too far uphill, by a mean 1.6 to 1.9 eV a molecule (47% to 57% of the mean size). Their spread doesn't show this error, and how it's shared among the steps is unknown."], "members": [{"member": "Al₃Ta(110)", "rev-vdW-DF2": 0.66, "r²SCAN+rVV10": 0.72, "optB88-vdW": 0.68, "RPBE": 0.66}, {"member": "D0₂₃-ZrAl₃(110)", "rev-vdW-DF2": 0.7, "r²SCAN+rVV10": 0.78, "optB88-vdW": 0.73, "RPBE": 0.72}], "agreement": {"margin": 0.05, "all methods but RPBE": {"on_each_member's_sign": {"agree": 2, "disagree": 0}, "on_each_pair's_order": {"agree": 0, "disagree": 0, "too_close_to_tell": 1}}, "all methods": {"on_each_member's_sign": {"agree": 2, "disagree": 0}, "on_each_pair's_order": {"agree": 0, "disagree": 0, "too_close_to_tell": 1}}, "r²SCAN+rVV10 against rev-vdW-DF2": {"on_each_member's_sign": {"agree": 2, "disagree": 0}, "on_each_pair's_order": {"agree": 0, "disagree": 0, "too_close_to_tell": 1}, "mean_difference": 0.07, "mean_absolute_difference_as_percent_of_the_mean_size": 10.3, "mean_absolute_difference_in_changes_between_members_as_percent_of_their_mean_size": null}, "optB88-vdW against rev-vdW-DF2": {"on_each_member's_sign": {"agree": 2, "disagree": 0}, "on_each_pair's_order": {"agree": 0, "disagree": 0, "too_close_to_tell": 1}, "mean_difference": 0.025, "mean_absolute_difference_as_percent_of_the_mean_size": 3.7, "mean_absolute_difference_in_changes_between_members_as_percent_of_their_mean_size": null}, "RPBE against rev-vdW-DF2": {"on_each_member's_sign": {"agree": 2, "disagree": 0}, "on_each_pair's_order": {"agree": 0, "disagree": 0, "too_close_to_tell": 1}, "mean_difference": 0.01, "mean_absolute_difference_as_percent_of_the_mean_size": 1.5, "mean_absolute_difference_in_changes_between_members_as_percent_of_their_mean_size": null}}}]}